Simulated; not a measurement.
{"material": "W(110) on B-ended HfB₂(0001) (aluminium diboride structure)", "family": "metal films on borides", "design": {"metal": "W(110)", "substrate": "HfB2(0001):B"}, "interface": "W(110) on B-ended HfB₂(0001) (aluminium diboride structure)", "metal_structure": "bcc", "model": "A clean film on a clean face, at 0 K. It is strained to a common cell with at least six of its atoms to a layer, and never to a smaller one or a multiple of that, even where the two lattices match, so it usually meets the face at many different sites. The work of adhesion is the work to part them, or twice the metal's surface energy if that is less. The contact angle follows from it by the Young–Dupré equation.", "method": "r²SCAN+rVV10 with PAW at 450 eV, in the DFT code. The learned potential PET-MAD searched for the face's reconstruction and the film's placing, and DFT relaxed the lowest that it found, with the ceramic's lower half held and the film's outer layers rigid. There is no dipole correction. Each material's crystal and surface energy, and an insulator's band edges, were calculated once beforehand, and aren't among this design's timed runs.", "check_against_measurements": {"summary": "The work of adhesion was compared with published wetting, mostly read at second hand (Samsonov 1973, Passerone 2006 and 2007, and others). Nearly all is of liquid drops, whose works were divided by 0.78, the median ratio of the liquids' measured tensions to the calculated surface energies. On 18 pairs, changes were 1.21 J/m² off, against 1.36 for predicting none. All 18 were calculated to wet fully, though 13 were measured at over 90°, perhaps on oxidised faces. Each value is then twice the metal's surface energy, whatever the substrate. With one disputed pair, Cu on TiB₂, the method is no better than predicting no change. The height is unchecked. Those pairs are all on TiB₂, ZrB₂ and HfB₂, so the other borides are unchecked, as are films of Sb, Bi and compounds.", "properties": {"work of adhesion": {"bar": "missed, with an error in a change of 1.21 J/m² where at most 0.45 was allowed, and 55% of signs right where 80% were needed", "least_change_taken_as_resolved": "1.3 J/m²"}}}, "work_of_adhesion_J_per_m2": 5.88, "work_to_part_J_per_m2": 5.88, "work_to_part_before_sides_relax_J_per_m2": 6.43, "work_to_part_by_PET_MAD_J_per_m2": 5.04, "given_back_as_sides_relax_J_per_m2": {"film": 0.07, "ceramic": 0.49}, "contact_angle_degrees": 60, "metal_surface_energy_J_per_m2": 3.91, "ceramic_surface_energy_mean_of_both_faces_J_per_m2": 4.41, "first_layer_above_highest_ceramic_atom_angstrom": 1.87, "first_layer_to_nearest_ceramic_atom": {"W–Hf": {"least_angstrom": 3.78, "mean_angstrom": 3.9, "film_atoms": 6, "film_atoms_near_the_least": 6, "near_means_within_angstrom": 0.35}, "W–B": {"least_angstrom": 2.18, "mean_angstrom": 2.24, "film_atoms": 6, "film_atoms_near_the_least": 6, "near_means_within_angstrom": 0.35}}, "in_the_top_angstrom_of_a_cell_of_the_bare_face": "2 B", "area_angstrom2": 42.5, "film_principal_strains": [0.0113, -0.0091], "angle_as_laid_between_film_shortest_in_plane_bond_and_face_shortest_repeat_degrees": 19.1, "k_mesh": [5, 3, 1], "structure_relaxed_by_PET_MAD": {"cell_angstrom": [[0.0, 5.425, 0.0], [-7.831, 2.713, 0.0], [0.0, 0.0, 28.347]], "elements": ["Hf", "Hf", "Hf", "Hf", "Hf", "B", "B", "B", "B", "B", "B", "B", "B", "B", "B", "Hf", "Hf", "Hf", "Hf", "Hf", "B", "B", "B", "B", "B", "B", "B", "B", "B", "B", "Hf", "Hf", "Hf", "Hf", "Hf", "B", "B", "B", "B", "B", "B", "B", "B", "B", "B", "W", "W", "W", "W", "W", "W", "W", "W", "W", "W", "W", "W", "W", "W", "W", "W", "W", "W", "W", "W", "W", "W", "W", "W"], "positions_angstrom": [[-4.698, 2.713, 5.5], [-6.264, 5.426, 5.5], [-7.831, 2.713, 5.5], [-1.566, 2.713, 5.5], [-3.132, 5.426, 5.5], [-4.698, 4.521, 7.176], [-6.264, 7.234, 7.176], [-7.83, 4.521, 7.176], [-1.566, 4.521, 7.176], [-3.132, 1.808, 7.176], [-3.133, 3.617, 7.176], [-4.699, 6.33, 7.176], [-6.265, 3.617, 7.176], [-0.0, 3.617, 7.176], [-1.567, 0.905, 7.176], [-4.698, 2.713, 8.914], [-6.265, 5.425, 8.914], [0.0, 0.0, 8.914], [-1.566, 2.713, 8.914], [-3.132, 5.425, 8.914], [-4.696, 4.518, 10.66], [-6.255, 7.228, 10.646], [-0.002, 1.812, 10.655], [-1.574, 4.523, 10.656], [-3.129, 1.807, 10.669], [-3.131, 3.618, 10.66], [-4.698, 6.33, 10.669], [-6.254, 3.614, 10.655], [0.004, 3.613, 10.655], [-1.573, 0.909, 10.646], [-4.675, 2.716, 12.404], [-6.27, 5.403, 12.386], [0.002, 0.001, 12.32], [-1.556, 2.737, 12.389], [-3.152, 5.425, 12.407], [-4.755, 4.472, 14.242], [-6.289, 7.215, 13.919], [-7.865, 4.494, 14.183], [-1.522, 4.62, 14.14], [-3.066, 1.761, 14.249], [-3.075, 3.665, 14.246], [-4.761, 6.378, 14.254], [-6.303, 3.515, 14.14], [0.042, 3.641, 14.178], [-1.534, 0.92, 13.922], [-6.514, 9.934, 16.136], [-6.523, 7.261, 16.086], [-3.925, 8.105, 16.18], [-3.89, 5.432, 16.175], [-9.121, 8.997, 16.091], [-9.129, 11.75, 16.129], [-7.826, 10.842, 18.379], [-7.826, 8.128, 18.381], [-5.224, 9.031, 18.392], [-5.217, 6.312, 18.365], [-2.604, 7.232, 18.361], [-2.597, 4.513, 18.392], [-6.523, 9.935, 20.612], [-6.523, 7.222, 20.612], [-3.913, 8.126, 20.612], [-3.913, 5.414, 20.612], [-9.133, 9.03, 20.612], [-9.133, 11.743, 20.612], [-7.828, 10.839, 22.847], [-7.828, 8.126, 22.847], [-5.218, 9.03, 22.847], [-5.218, 6.318, 22.847], [-2.608, 7.222, 22.847], [-2.608, 4.509, 22.847]]}, "structure_relaxed_by_DFT": {"cell_angstrom": [[0.0, 5.425, 0.0], [-7.831, 2.713, 0.0], [0.0, 0.0, 28.347]], "elements": ["Hf", "Hf", "Hf", "Hf", "Hf", "B", "B", "B", "B", "B", "B", "B", "B", "B", "B", "Hf", "Hf", "Hf", "Hf", "Hf", "B", "B", "B", "B", "B", "B", "B", "B", "B", "B", "Hf", "Hf", "Hf", "Hf", "Hf", "B", "B", "B", "B", "B", "B", "B", "B", "B", "B", "W", "W", "W", "W", "W", "W", "W", "W", "W", "W", "W", "W", "W", "W", "W", "W", "W", "W", "W", "W", "W", "W", "W", "W"], "positions_angstrom": [[-4.698, 2.713, 5.5], [-6.264, 5.426, 5.5], [-7.831, 2.713, 5.5], [-1.566, 2.713, 5.5], [-3.132, 5.426, 5.5], [-4.698, 4.521, 7.176], [-6.264, 7.234, 7.176], [-7.83, 4.521, 7.176], [-1.566, 4.521, 7.176], [-3.132, 1.808, 7.176], [-3.133, 3.617, 7.176], [-4.699, 6.33, 7.176], [-6.265, 3.617, 7.176], [-0.0, 3.617, 7.176], [-1.567, 0.905, 7.176], [-4.698, 2.713, 8.914], [-6.265, 5.425, 8.914], [0.0, 0.0, 8.914], [-1.566, 2.713, 8.914], [-3.132, 5.425, 8.914], [-4.695, 4.517, 10.651], [-6.258, 7.228, 10.635], [-0.004, 1.808, 10.645], [-1.576, 4.525, 10.643], [-3.131, 1.809, 10.661], [-3.137, 3.62, 10.651], [-4.7, 6.328, 10.661], [-6.255, 3.612, 10.643], [0.003, 3.617, 10.645], [-1.573, 0.91, 10.635], [-4.678, 2.715, 12.399], [-6.271, 5.405, 12.381], [-0.001, -0.001, 12.311], [-1.561, 2.731, 12.382], [-3.154, 5.421, 12.399], [-4.756, 4.463, 14.212], [-6.293, 7.217, 13.918], [-7.862, 4.497, 14.153], [-1.521, 4.609, 14.1], [-3.067, 1.768, 14.228], [-3.078, 3.671, 14.214], [-4.764, 6.367, 14.228], [-6.312, 3.526, 14.097], [0.03, 3.638, 14.151], [-1.538, 0.917, 13.92], [-6.528, 9.949, 16.097], [-6.545, 7.262, 16.084], [-3.968, 8.114, 16.119], [-3.859, 5.43, 16.117], [-9.112, 8.998, 16.085], [-9.13, 11.736, 16.093], [-7.828, 10.842, 18.316], [-7.828, 8.129, 18.339], [-5.221, 9.041, 18.32], [-5.21, 6.316, 18.303], [-2.614, 7.229, 18.302], [-2.603, 4.504, 18.319], [-6.522, 9.937, 20.553], [-6.522, 7.225, 20.553], [-3.911, 8.129, 20.553], [-3.911, 5.416, 20.553], [-9.132, 9.033, 20.553], [-9.132, 11.746, 20.553], [-7.827, 10.842, 22.789], [-7.827, 8.129, 22.789], [-5.217, 9.033, 22.789], [-5.217, 6.32, 22.789], [-2.606, 7.225, 22.789], [-2.606, 4.512, 22.789]]}, "run_times": ["search of a film's placings with PET-MAD (69 atoms): 37 s on 16 vCPUs (Intel Xeon).", "r²SCAN+rVV10 relaxation of a slab, 5 runs (24 to 69 atoms): 35 to 391 s each on 16 vCPUs (AMD EPYC, Intel Xeon)."]}